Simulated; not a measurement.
{"formula": "LiYHfS4", "space_group": "Imma", "property": "effective masses", "method": {"name": "r²SCAN without spin–orbit coupling or phonons, as the bare bands' conductivity masses, averaged over each edge's carriers at 300 K", "program": "The DFT code and BoltzTraP2 26.3.1", "known_error": "In our tests against HSE06 with spin–orbit coupling, r²SCAN's mean masses were 8% off for the electrons of 12 semiconductors and 13% off for the holes of nine, which were mostly too light."}, "notes": ["A carrier's mass is the harmonic mean over directions.", "The distance to the next band is the least at one k-point, among the states within 0.1 eV of the edge.", "The remaining notes are on the crystal's structure and ground state.", "The gap in r²SCAN is typically 20 to 30% too narrow, by our tests."], "values": {"electron_mass_mₑ": 0.53, "electron_masses_by_direction_mₑ": {"along a": 0.32, "along b": 0.63, "along c": 1.2}, "electron_density_of_states_mass_mₑ": 0.57, "effective_density_of_conduction_states_at_300_K_per_cm3": 1.1e+19, "conduction_bottom_at": "Γ", "distance_to_the_next_conduction_band_eV": 0.19, "hole_mass_mₑ": 0.75, "hole_masses_by_direction_mₑ": {"along a": 0.36, "along c": 1.2, "along b": 2.2}, "hole_density_of_states_mass_mₑ": 0.91, "effective_density_of_valence_states_at_300_K_per_cm3": 2.2e+19, "valence_top_at": "Γ", "distance_to_the_next_valence_band_eV": 0.06}, "structure": {"cell": {"a": 7.503, "b": 7.857, "c": 10.927}, "sites": [["Li", "4e", 0, 0.25, 0.6217], ["Y", "4a", 0, 0, 0], ["Hf", "4c", 0.25, 0.25, 0.25], ["S", "8h", 0, 0.0252, 0.2503], ["S", "8i", 0.2476, 0.25, 0.0177]], "relaxed_in": "r²SCAN", "starting_structure": "a calculated one from the Alexandria database"}, "ground_state": {"method": "r²SCAN", "program": "dft", "energy_above_hull_meV_per_atom": 0, "magnetic_order": "none"}, "run_times": {"this_property": ["r²SCAN single point with band energies (14 atoms, 3×3×3 k-mesh, bands at 38 k-points): 9 s on 4 vCPUs (AMD EPYC).", "r²SCAN single point with band energies, 5 runs (14 atoms, 3×3×3 k-mesh): from 8 s (bands at 175 k-points) to 17 s (bands at 320 k-points) on 16 vCPUs (AMD EPYC), summing to 64 s.", "BoltzTraP2, band interpolation and Boltzmann transport (14 atoms, 5 bands, 597 irreducible k-points): 16 s on 4 vCPUs (AMD EPYC).", "Together these used 19 vCPU-minutes."]}}